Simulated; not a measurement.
{"formula": "MgIr3Si7", "space_group": "R-3c", "property": "phonon spectrum", "method": {"name": "harmonic phonons by finite displacements in r²SCAN", "program": "The DFT code for the forces and phonopy 4.13 for the interpolation, with our own scripts for the force constants and sums", "known_error": "In our tests on crystals that r²SCAN makes metals without moments, the entropy at 298 K was typically 2% from the measured one and at worst 13% too low (13 crystals), the highest optical frequency at Γ, without any longitudinal shift, typically 4% and at worst 14% (14), and the zone's boundary wasn't tested."}, "notes": ["The force constants are from frozen waves at 4 distinct wavevectors, on a superlattice that is at least 15 Å across.", "The electrons are smeared by 0.15 eV, which weakens any anomaly that comes from the Fermi surface.", "The sums over the modes are given whether or not the crystal survives to each temperature, and leave out anharmonicity, thermal expansion and the electrons' part.", "The k-points can move a metal's low modes far: in our tests a denser mesh raised one by half in one metal, and made a large imaginary one real in another.", "An instability that the Fermi surface causes between the calculated wavevectors could be missed, as could a weak one to a uniform strain.", "The Debye temperature is that of a Debye spectrum with the same mean frequency, and can lie far from the usual one, which rests on the sound waves.", "The dispersion's lines are in the reciprocal axes of the conventional cell, and run from Γ up to the wave that doubles the primitive cell. A point with * is interpolated, which is least sure for the lowest branches, and can make a real mode imaginary.", "Wavevectors q are in the reciprocal axes of the conventional cell.", "The values leave out spin–orbit coupling."], "values": {"has_imaginary_modes": false, "highest_frequency_cm-1": 460, "optical_frequencies_at_gamma_cm-1": [108, 108, 123, 123, 134, 134, 135, 135, 137, 137, 143, 152, 153, 153, 155, 158, 158, 158, 171, 179, 181, 184, 184, 188, 194, 197, 197, 214, 214, 215, 215, 288, 290, 291, 301, 301, 302, 302, 306, 321, 321, 322, 322, 343, 345, 351, 361, 361, 362, 362, 376, 376, 376, 382, 389, 398, 401, 416, 416, 416, 416, 443, 443], "frequencies_at_zone_boundary_cm-1": {"q = (0, 0, 3/2)": [76, 76, 76, 76, 125, 125, 125, 125, 127, 127, 134, 134, 140, 140, 140, 140, 151, 151, 151, 151, 166, 166, 185, 185, 193, 193, 193, 193, 214, 214, 214, 214, 225, 225, 285, 285, 299, 299, 299, 299, 302, 302, 319, 319, 319, 319, 349, 349, 366, 366, 366, 366, 367, 367, 381, 381, 381, 381, 386, 386, 390, 390, 447, 447, 447, 447], "q = (0, 1/2, 1)": [82, 82, 98, 102, 105, 114, 120, 122, 125, 128, 129, 132, 135, 137, 142, 142, 146, 146, 152, 153, 165, 169, 175, 177, 183, 184, 194, 196, 211, 212, 214, 221, 221, 233, 287, 292, 296, 296, 301, 302, 305, 306, 309, 319, 321, 323, 341, 346, 349, 355, 363, 363, 364, 377, 378, 379, 379, 380, 389, 392, 406, 406, 422, 443, 452, 460], "q = (1/2, 0, 1/2)": [84, 84, 91, 91, 118, 118, 119, 119, 126, 126, 131, 131, 136, 136, 140, 140, 143, 143, 164, 164, 168, 168, 177, 177, 185, 185, 187, 187, 201, 201, 220, 220, 224, 224, 292, 292, 296, 296, 301, 301, 306, 306, 315, 315, 323, 323, 348, 348, 349, 349, 365, 365, 374, 374, 376, 376, 384, 384, 391, 391, 399, 399, 435, 435, 450, 450]}, "dispersion_cm-1": {"(ζ, 0, 0)": {"ζ = 0": [0, 0, 0, 108, 108, 123, 123, 134, 134, 135, 135, 137, 137, 143, 152, 153, 153, 155, 158, 158, 158, 171, 179, 181, 184, 184, 188, 194, 197, 197, 214, 214, 215, 215, 288, 290, 291, 301, 301, 303, 303, 306, 321, 321, 322, 322, 343, 345, 351, 361, 361, 362, 362, 376, 376, 376, 382, 389, 398, 401, 416, 416, 416, 416, 443, 443], "ζ = 3/4*": [69, 71, 100, 102, 103, 111, 117, 119, 130, 131, 135, 137, 137, 138, 140, 144, 144, 150, 154, 159, 165, 167, 181, 183, 184, 188, 194, 196, 203, 207, 218, 220, 220, 226, 288, 288, 296, 298, 299, 303, 304, 308, 313, 315, 321, 323, 343, 347, 357, 360, 364, 367, 371, 371, 374, 375, 383, 385, 389, 393, 396, 397, 438, 441, 444, 456], "ζ = 3/2": [82, 82, 98, 102, 105, 114, 120, 122, 125, 128, 129, 132, 135, 137, 142, 142, 146, 146, 152, 153, 165, 169, 175, 177, 183, 184, 194, 196, 211, 212, 214, 221, 221, 233, 287, 292, 296, 296, 301, 302, 305, 306, 309, 319, 321, 323, 341, 346, 349, 355, 363, 363, 364, 377, 378, 379, 379, 380, 389, 392, 406, 406, 422, 443, 452, 460]}, "(ζ, ζ, 0)": {"ζ = 0": [0, 0, 0, 108, 108, 123, 123, 134, 134, 135, 135, 137, 137, 143, 152, 153, 153, 155, 158, 158, 158, 171, 179, 181, 184, 184, 188, 194, 197, 197, 214, 214, 215, 215, 288, 290, 291, 301, 301, 303, 303, 306, 321, 321, 322, 322, 343, 345, 351, 361, 361, 362, 362, 376, 376, 376, 382, 389, 398, 401, 416, 416, 416, 416, 443, 443], "ζ = 1/3*": [78, 92, 96, 97, 106, 110, 116, 123, 125, 126, 130, 135, 136, 138, 138, 140, 149, 152, 154, 158, 166, 167, 175, 180, 181, 184, 190, 192, 199, 205, 222, 223, 223, 229, 291, 292, 294, 298, 299, 303, 304, 307, 312, 320, 320, 323, 343, 347, 347, 350, 361, 367, 370, 374, 376, 378, 384, 386, 392, 392, 399, 400, 432, 437, 452, 457], "ζ = 1/2": [82, 82, 98, 102, 105, 114, 120, 122, 125, 128, 129, 132, 135, 137, 142, 142, 146, 146, 152, 153, 165, 169, 175, 177, 183, 184, 194, 196, 211, 212, 214, 221, 221, 233, 287, 292, 296, 296, 301, 302, 305, 306, 309, 319, 321, 323, 341, 346, 349, 355, 363, 363, 364, 377, 378, 379, 379, 380, 389, 392, 406, 406, 422, 443, 452, 460]}, "(0, 0, ζ)": {"ζ = 0": [0, 0, 0, 108, 108, 123, 123, 134, 134, 135, 135, 137, 137, 143, 152, 153, 153, 155, 158, 158, 158, 171, 179, 181, 184, 184, 188, 194, 197, 197, 214, 214, 215, 215, 288, 290, 291, 301, 301, 303, 303, 306, 321, 321, 322, 322, 343, 345, 351, 361, 361, 362, 362, 376, 376, 376, 382, 389, 398, 401, 416, 416, 416, 416, 443, 443], "ζ = 3/4*": [40, 40, 74, 101, 101, 123, 123, 132, 132, 135, 136, 136, 140, 140, 142, 146, 146, 158, 159, 159, 159, 169, 183, 183, 184, 185, 201, 201, 204, 208, 210, 210, 216, 216, 288, 288, 292, 297, 297, 307, 308, 308, 312, 312, 325, 325, 341, 352, 355, 362, 362, 367, 367, 372, 372, 373, 384, 388, 394, 397, 398, 398, 435, 435, 447, 447], "ζ = 3/2": [76, 76, 76, 76, 125, 125, 125, 125, 127, 127, 134, 134, 140, 140, 140, 140, 151, 151, 151, 151, 166, 166, 185, 185, 193, 193, 193, 193, 214, 214, 214, 214, 225, 225, 285, 285, 299, 299, 299, 299, 302, 302, 319, 319, 319, 319, 349, 349, 366, 366, 366, 366, 367, 367, 381, 381, 381, 381, 386, 386, 390, 390, 447, 447, 447, 447]}}, "density_of_states": {"bin_width_cm-1": 25, "percent_of_modes": [0, 0, 1, 3, 8, 14, 7, 10, 7, 1, 0, 7, 11, 4, 9, 10, 2, 4, 2]}, "mean_frequency_cm-1": 252, "mean_frequency_by_element_cm-1": {"Mg": 160, "Ir": 147, "Si": 310}, "debye_temperature_of_the_mean_frequency_K": 483, "widest_gap_cm-1": 52, "branch_groups": [{"branches": 34, "range_cm-1": [0, 233], "kinetic_energy_percent": {"Ir": 50, "Si": 33, "Mg": 17}}, {"branches": 12, "range_cm-1": [285, 327], "kinetic_energy_percent": {"Si": 96}}, {"branches": 20, "range_cm-1": [340, 460], "kinetic_energy_percent": {"Si": 96}}], "zero_point_energy_meV_per_atom": 46.9, "vibrational_free_energy_meV_per_atom": {"50 K": 47, "100 K": 45, "200 K": 33, "298 K": 12, "600 K": -93, "1000 K": -290}, "vibrational_entropy_J_per_K_mol_atoms": {"50 K": 1.4, "100 K": 6.2, "200 K": 16.5, "298 K": 24.6, "600 K": 40.8, "1000 K": 53.3}, "isochoric_heat_capacity_J_per_K_mol_atoms": {"50 K": 3.7, "100 K": 10.7, "200 K": 18.7, "298 K": 21.7, "600 K": 24.1, "1000 K": 24.6}, "isochoric_specific_heat_at_298_K_J_per_g_K": 0.3, "mean_on_site_force_constant_N_per_m": {"Mg": 39, "Ir": 288, "Si": 173}, "rms_displacement_along_one_axis_at_298_K_Å": {"Mg": 0.118, "Ir": 0.053, "Si": 0.07}, "rms_displacement_along_one_axis_at_0_K_Å": {"Mg": 0.068, "Ir": 0.026, "Si": 0.047}, "rms_displacement_by_axis_at_298_K_Å": {"Mg": {"c": 0.099, "perpendicular to c": 0.126}, "Ir": {"c": 0.053, "perpendicular to c": 0.054}, "Si": {"c": 0.07, "perpendicular to c": 0.07}}}, "structure": {"cell": {"a": 7.533, "c": 19.867}, "sites": [["Mg", "6b", 0, 0, 0], ["Ir", "18e", 0.3242, 0, 0.25], ["Si", "6a", 0, 0, 0.25], ["Si", "36f", 0.0121, 0.2009, 0.1373]], "relaxed_in": "r²SCAN", "starting_structure": "a measured one from the Crystallography Open Database"}, "ground_state": {"method": "r²SCAN", "program": "dft", "energy_above_hull_meV_per_atom": 1, "magnetic_order": "none"}, "notes_on_the_results": {"notes": ["The zone's boundary is listed only where a wave doubles the cell. The softest mode there has 77% of its kinetic energy on Ir and 19% on Si, and moves the atoms mostly perpendicular to c."]}, "run_times": {"this_property": ["r²SCAN single point, 57 runs: from 17 s (22 atoms, 400 k-points) to 2.6 min (44 atoms, 200 k-points) on 16 vCPUs (AMD EPYC), summing to 1.8 h.", "phonopy, phonon spectrum and thermal properties from given force constants (22 atoms): 2 s on 4 vCPUs (AMD EPYC).", "phonopy, phonon density of states from given force constants (22 atoms): 2 s on 4 vCPUs (Intel Xeon).", "phonopy, phonon dispersion from given force constants (22 atoms): 1 s on 4 vCPUs (Intel Xeon).", "Together these used 28 vCPU-hours."]}}